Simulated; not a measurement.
{"formula": "Ca2Zn3GaGe4", "space_group": "P-4m2", "property": "orbital make-up of the electronic states", "method": {"name": "r²SCAN, with Löwdin's projections of the states", "program": "our DFT code", "known_error": "In our tests on 61 crystals, our DFT code and VASP agreed within 0.05 eV on a centre and 1 point on a share nine times in ten, but another choice of orbitals often changes a share by 10 to 60% of itself, and typically moves a centre by 0.1 eV, or by 0.3 for an early metal's d and 0.7 for a metal's p."}, "notes": ["Our DFT code projects the states on free atoms' orbitals, made orthogonal by Löwdin's method, and our own script averages over energy, so counts and shares are approximate.", "A shell's centre is the mean energy of the middle 80% of its filled states, over all its element's atoms, and its marks are the means around their 10% and 90% points. Its count includes its share of the bonds, so a formally empty shell has one too.", "In our tests against measurement (in arXiv:1505.05245 and arXiv:2007.11150), r²SCAN put the d states of Zn and Cd 1.6 to 3.2 eV too high.", "Energies are from the Fermi level, and states are counted down to −17 eV. A shell may have gaps between its marks, so its centre is a mean and needn't be a level. Weight in a distant band can pull a mark far out, and the centre too.", "Densities of states are of both spins, and are converged to about 5%, except beside narrow peaks and in dips. Those at the Fermi level are averaged over about 0.1 eV, so beside a steep edge they take in its tail.", "The rest of the states lies in shells that aren't named, such as most elements' outer s, or in no orbital, as between the atoms. Most metals' empty p shells aren't projected on, so their neighbours' counts and shares take in part of that weight.", "The empty d shell of Ca is projected on for the shares, and not for the counts.", "The d shell of Ca is wide enough to take in part of the neighbours' states, so its weight at the Fermi level can be too high."], "structure": {"cell": {"a": 4.349, "c": 10.374}, "sites": [["Ca", "2g", 0, 0.5, 0.2569], ["Zn", "1a", 0, 0, 0], ["Zn", "2g", 0, 0.5, 0.6311], ["Ga", "1b", 0.5, 0.5, 0], ["Ge", "1c", 0.5, 0.5, 0.5], ["Ge", "1d", 0, 0, 0.5], ["Ge", "2g", 0, 0.5, 0.8645]], "relaxed_in": "r²SCAN", "starting_structure": "a calculated one from the Alexandria database"}, "values": {"filled_shells": {"Zn 3d": {"electrons_per_atom": 9.9, "centre_eV": -8.02, "lower_mark_eV": -8.3, "upper_mark_eV": -7.6}, "Ga 4s": {"electrons_per_atom": 1.2, "centre_eV": -7.09, "lower_mark_eV": -11.2, "upper_mark_eV": -1.7}, "Ga 4p": {"electrons_per_atom": 2.2, "centre_eV": -4.98, "lower_mark_eV": -10.1, "upper_mark_eV": -1.6}, "Ge 4s": {"electrons_per_atom": 1.6, "centre_eV": -8.83, "lower_mark_eV": -11.4, "upper_mark_eV": -3.4}, "Ge 4p": {"electrons_per_atom": 3.6, "centre_eV": -3.34, "lower_mark_eV": -7.4, "upper_mark_eV": -0.9}}, "states_at_the_fermi_level_per_eV_per_atom": 0.15, "mean_states_per_eV_per_atom_in_ranges_from_the_fermi_level": {"−1.5 to 0 eV": 0.27, "−0.3 to 0 eV": 0.2, "0 to 0.3 eV": 0.15, "0 to 1.5 eV": 0.35}, "shares_at_the_fermi_level_percent": {"Ge 4p": 50, "Ca 3d": 15, "Ge 4s": 10, "Ga 4p": 6, "Ga 4s": 6, "Zn 3d": 2, "the rest": 13}, "states_at_the_fermi_level_per_eV_per_atom_of_its_element": {"Ca 3d": 0.11, "Zn 3d": 0.008, "Ga 4s": 0.085, "Ga 4p": 0.088, "Ge 4s": 0.038, "Ge 4p": 0.19}}, "ground_state": {"method": "r²SCAN", "program": "our DFT code", "energy_above_hull_meV_per_atom": 59, "magnetic_order": "none"}, "notes_on_the_results": {"notes": ["Within 1.5 eV of the Fermi level the density of states, per eV and atom and averaged over about 0.1 eV, is highest (0.59) at +1.40 eV. Within 1.5 eV of the Fermi level it is lowest (0.14) at +0.05 eV."]}, "run_times": {"this_property": ["Our DFT code, r²SCAN single point with density of states, 2 runs (10 atoms, 256 k-points, 1,575-point k-mesh for the density of states): 23 to 28 s each on 16 vCPUs.", "Of these, the runs added for the analysis of the shells (methods run: r²SCAN) used 7.5 vCPU-minutes.", "Of these, the runs added for the analysis of the Fermi level (methods run: r²SCAN) used 6.1 vCPU-minutes.", "A calculation may also rest on runs that weren't added for it."]}}